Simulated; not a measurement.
{"formula": "Ta2Se9", "space_group": "P-1", "property": "spin–orbit splittings at the band edges", "method": {"name": "r²SCAN with spin–orbit coupling", "program": "dft", "known_error": "In our tests on 11 semiconductors with no atom heavier than tellurium, r²SCAN's split-off energies were typically 5% under the measured ones (in Carrier and Wei, arXiv:cond-mat/0403409), while its gaps are usually too narrow, and its spin splittings have had only one test against measurement (Sakano et al., arXiv:1205.3005)."}, "notes": ["The bands, and so the gap, were made self-consistent with spin–orbit coupling, with no atom moved.", "The crystal has an inversion, which with time reversal keeps every level twofold, so no band's spins are split.", "Coordinates of k are in the reciprocal axes of the conventional cell."], "caution": "The crystal's structure or ground state is in some doubt; see the notes after the results.", "structure": {"cell": {"a": 8.201, "b": 8.339, "c": 8.455, "alpha": 99.09, "beta": 94.89, "gamma": 92.14}, "sites": [["Ta", "2i", 0.0839, 0.1375, 0.1022], ["Ta", "2i", 0.4106, 0.4025, 0.3627], ["Se", "2i", 0.0527, 0.5947, 0.7784], ["Se", "2i", 0.0776, 0.84, 0.1738], ["Se", "2i", 0.1114, 0.2864, 0.4148], ["Se", "2i", 0.1658, 0.026, 0.8096], ["Se", "2i", 0.2297, 0.4266, 0.0888], ["Se", "2i", 0.3104, 0.6821, 0.5066], ["Se", "2i", 0.4028, 0.0957, 0.1912], ["Se", "2i", 0.4652, 0.3034, 0.6441], ["Se", "2i", 0.474, 0.6874, 0.9172]], "relaxed_in": "r²SCAN+rVV10", "starting_structure": "a guess, made by putting other elements into another crystal's structure, and relaxing or resizing it with learned potentials"}, "values": {"r²SCAN_gap_without_the_coupling_eV": 0.69, "r²SCAN_gap_with_the_coupling_eV": 0.69, "valence_top_at": "zone-boundary point k = (0, 0.5, −0.5)", "conduction_bottom_at": "near k = (0.4, −0.56, 0.35)", "valence_spin_splitting_meV": 0, "valence_spin_splitting_coefficient_α_eV_Å": 0, "conduction_spin_splitting_meV": 0, "conduction_spin_splitting_coefficient_α_eV_Å": 0}, "ground_state": {"method": "r²SCAN+rVV10", "program": "dft", "energy_above_hull_meV_per_atom": 31, "magnetic_order": "none"}, "notes_on_the_results": {"notes": ["Without the coupling, neither edge is a threefold level that lies clear of the other bands, so no split-off energy is given.", "The remaining notes are on the crystal's structure and ground state.", "At its size, the gap in r²SCAN+rVV10 is typically 20 to 40% too narrow, by our tests, and can be under half the real one."]}, "run_times": {"this_property": ["r²SCAN single point, 2 runs (22 atoms): 9 s (3×3×3 k-mesh) and 30 s (80 k-points) on 16 vCPUs (AMD EPYC).", "r²SCAN single point with band energies, 2 runs (22 atoms, 48 k-points): 28 s (bands at 38 k-points) and 64 s (bands at 146 k-points) on 16 vCPUs (AMD EPYC).", "r²SCAN+SOC single point with band energies (22 atoms, 36 k-points, with a search for the band edges over many further k-points): 2.6 min on 16 vCPUs (AMD EPYC).", "Together these used 77 vCPU-minutes."]}}